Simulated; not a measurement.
{"formula": "Nb3S5", "space_group": "P1", "property": "surface energy and work function", "of": {"face": "(0 0 1)", "terminations": ["S, with S at 0.10 Å, Nb at 0.66 Å, S at 0.87 Å, S at 1.02 Å, Nb at 1.57 Å and 2 S at 1.84 Å beneath it as cut", "Nb, with S at 0.47 Å beneath it as cut"]}, "method": {"name": "r²SCAN on a slab", "program": "dft", "known_error": "In our r²SCAN tests, work functions were 0.2 eV too low on average and up to 0.7 (37 faces of 16 crystals), and five elements' mean surface energies within 21% of measurement; compounds' are untested."}, "notes": ["The surface stress is rough: in our test on one face of a metal, it went from 0.8 to 1.9 N/m with the mesh and the thickness.", "The cut breaks 12.4 Nb–S (2.43 to 2.53 Å) and 9.3 Nb–Nb (3.33 to 3.40 Å) bonds per nm², for the two new faces together.", "The slab's two sides differ, so its energy and stress are their means, and any pair of numbers is in the order of the terminations.", "The slab is bare and stoichiometric. A learned potential (PET-OMat) chose its cut and starting positions, from which r²SCAN relaxed it, with its middle held. A reconstruction may have been missed, and no other thickness was tried."], "caution": "Some of these results are doubtful; see the notes after them.", "structure": {"cell": {"a": 7.903, "b": 8.895, "c": 9.233, "alpha": 93.97, "beta": 94.82, "gamma": 113.5}, "sites": [["Nb", "1a", 0, 0, 0], ["Nb", "1a", 0.0322, 0.8972, 0.5028], ["Nb", "1a", 0.1424, 0.3089, 0.6033], ["Nb", "1a", 0.234, 0.7053, 0.7025], ["Nb", "1a", 0.3404, 0.1043, 0.8012], ["Nb", "1a", 0.4364, 0.5033, 0.895], ["Nb", "1a", 0.5451, 0.9084, 0.002], ["Nb", "1a", 0.5922, 0.3946, 0.5972], ["Nb", "1a", 0.6395, 0.3035, 0.1061], ["Nb", "1a", 0.7407, 0.7069, 0.2005], ["Nb", "1a", 0.84, 0.1035, 0.2998], ["Nb", "1a", 0.9358, 0.5041, 0.4033], ["S", "1a", 0.0061, 0.0543, 0.733], ["S", "1a", 0.0451, 0.9532, 0.2487], ["S", "1a", 0.1079, 0.4531, 0.8308], ["S", "1a", 0.1325, 0.3571, 0.3421], ["S", "1a", 0.2093, 0.8547, 0.9333], ["S", "1a", 0.2298, 0.7527, 0.443], ["S", "1a", 0.3051, 0.2537, 0.0304], ["S", "1a", 0.3254, 0.1427, 0.5353], ["S", "1a", 0.4135, 0.657, 0.1258], ["S", "1a", 0.431, 0.567, 0.6347], ["S", "1a", 0.5103, 0.0508, 0.2306], ["S", "1a", 0.5321, 0.9546, 0.7403], ["S", "1a", 0.6034, 0.453, 0.3316], ["S", "1a", 0.6414, 0.3543, 0.8482], ["S", "1a", 0.7054, 0.8526, 0.4263], ["S", "1a", 0.7324, 0.7477, 0.9322], ["S", "1a", 0.806, 0.2518, 0.5299], ["S", "1a", 0.8384, 0.1701, 0.0402], ["S", "1a", 0.8998, 0.6494, 0.6337], ["S", "1a", 0.934, 0.5557, 0.1444]], "relaxed_in": "r²SCAN", "starting_structure": "a calculated one from the Materials Project", "slab": {"atoms": 64, "thickness_A": 18.3, "surface_cell": {"a": 7.9, "b": 8.89, "gamma": 113.5}}}, "values": {"mean_surface_energy_J_per_m2": 1.06, "work_function_eV": [5.49, 4.53], "mean_tensile_surface_stress_averaged_over_directions_N_per_m": 0.1, "outer_atoms_move_out_from_slab_middle_A": [{"S": 0.03}, {"Nb": -0.44}]}, "ground_state": {"method": "r²SCAN", "program": "dft", "energy_above_hull_meV_per_atom": 0, "magnetic_order": "none"}, "notes_on_the_results": {"notes": ["Relaxing forms new Nb–S bonds of 2.72 Å in place of severed ones.", "It moves S atoms by up to 2.3 Å, so the values are of a face that has rearranged, and may no longer end as it was cut.", "Another cut of this face gives 1.1 J/m², as the mean of its two sides.", "The remaining notes are on the crystal's structure and ground state.", "The ground state's bands, in r²SCAN, touch or overlap only slightly, and that functional can close a real gap."]}, "run_times": {"this_property": ["The learned potential PET-OMat, first guess at the structure, which DFT may not use (32 atoms): 10 s on 4 vCPUs (Intel Xeon).", "The learned potential PET-OMat, screening and relaxations of candidate slabs, 4 runs: from 55 s (at most 112 atoms, 1 face) to 3.6 min (at most 112 atoms, 12 faces) on 16 vCPUs, summing to 8.7 min.", "r²SCAN relaxation in a fixed cell, 6 runs (64 atoms, cell with vacuum): from 88 s (20 k-points, 5 steps) to 4.2 min (20 k-points, 13 steps) on 16 vCPUs, summing to 17 min.", "r²SCAN single point, 8 runs: from 88 s (64 atoms, 35 k-points, cell with vacuum) to 3.0 min (32 atoms, 420 k-points) on 16 vCPUs (AMD EPYC), summing to 18 min.", "r²SCAN single point (32 atoms, 385 k-points): 7 s on one H100 GPU.", "Together these used 12 vCPU-hours and 7 s of an H100.", "These runs were for 6 cuts of its faces together."]}}